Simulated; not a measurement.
{"step": "CHCHCHC* → CHCHC* + CH*", "face": "NiSi(010)", "about": "Part of a network of reactions for the thermal atomic layer deposition of NiSi on itself. The slab was cut from the crystal at rev-vdW-DF2's lattice (a = 5.156, b = 3.364, c = 5.600 Å), and is 6.7 Å thick, with its lowest 40% of atoms held and Ni and Si outermost. In rev-vdW-DF2 its surface energy is 16% above that of the lowest face that was tried, (111), at chemical potentials midway between those of the film's equilibria with its two neighbouring solids. In rev-vdW-DF2's tests of this slab with Cl, CO and an adatom, a finer k-mesh than the energies' moved an energy of adsorption by up to 0.01 eV (0.9%), a wider cell (where the site was the same) by 0.05 eV (3.9%), and more held layers by 0.03 eV (2.3%), where the percentages are of those energies' mean size. Large adsorbates in the wide cell also shift the top atoms sideways, by up to 0.5 Å, which those tests don't cover. ", "method": "Plane-wave PAW DFT in our DFT code. rev-vdW-DF2 made the structures and vibrations, from starts that learned potentials proposed, and r²SCAN+rVV10, optB88-vdW and RPBE are single points on those structures. optB88-vdW is close kin to rev-vdW-DF2, so their agreement shows little, and RPBE has no dispersion, so it binds large fragments too weakly. A star marks what is adsorbed. Each fragment is alone in its cell on a clean face, where a film that grows is crowded and rough. Energies are electronic, with no zero-point energy unless they say so. The slab is Ni40Si40, with its lowest 32 atoms held, in a cell of 1.16 nm² by 22.5 Å, with a dipole correction. Its k-mesh is 2×2 shifted for structures and 3×3 shifted for energies, which are extrapolated from a Gaussian smearing of 0.2 eV. Each energy had a search for lower electronic states. rev-vdW-DF2's also tested for a magnet, and the other methods have spin only where it found one. Wavenumbers are with the slab held still, so by the reduced mass the stretch of a bond to one of its atoms is too low, by up to about half where that atom is much the lighter. Reactants and products are each at their lowest found, and apart, from runs that aren't among those timed here. Atoms count as bonded within 1.22 times the sum of their covalent radii plus 0.1 Å, and hollows of different stacking aren't told apart.", "search": "The learned potential PET-MAD began 18 scans and 40 guesses with the bonds half made, and refined the lowest, which it also tried at 24 other places. Another learned potential climbed from 32 copies of the lowest tops. DFT tried 3 of the lowest paths, and a lower one may exist. Moves between sites and conformers are taken to be faster than the step. One calculator jumped between all these structures, which is the likely cause of any warning on its trajectory's energy.", "known_errors": ["Against 15 barriers of small molecules on Ru, Rh, Ir and NiAl, derived from measurements (three are those of functionals that match molecular beams, one of them RPBE), the mean absolute error was 0.41 eV (46% of the mean size) in rev-vdW-DF2, 0.50 (55%) in r²SCAN+rVV10, 0.35 (39%) in optB88-vdW and 0.16 (18%) in RPBE. On average rev-vdW-DF2 put the 7 from the gas 0.56 eV (77%) too low, the 5 splittings on the surface 0.29 eV (31%) too low and the 3 recombinations 0.28 eV (22%) too high. In rev-vdW-DF2, 29 differences between them of over 0.2 eV (0.87 on average) were 58% off, and 86% had the right sign. So rev-vdW-DF2 missed our pass mark (0.2 eV and 25%, with differences under 50% off and 85% right in sign). RPBE met it. Trends between faces are barely tested. No measured case had a halogen, a precursor or a large ligand, or was on Mo or a silicide.", "A random 162 steps were searched again on PET-MAD alone, about three times as hard and from another seed. In rev-vdW-DF2 its top was over 0.1 eV lower (about 14% of a typical barrier) in 24, and that much higher in 11. Only 10 of the lower ones were converged saddles that lead to the products, and those were at most 0.5 eV lower.", "As a test of the program alone, VASP made r²SCAN+rVV10 single points on the same structures for 1099 steps of smaller fragments without spin. Its barriers differed from our DFT code's by a mean 0.004 eV (0.6% of their mean size), and by at most 0.03."], "outcome": "The top is a saddle that was converged on DFT's forces, with a negative curvature along its mode. DFT relaxations from its two sides gave the structures before and after it. Those could stop at 0.05 eV/Å, so either may be a shelf and no true minimum.", "top_above_the_reactants_eV": {"rev-vdW-DF2": 1.78, "r²SCAN+rVV10": 1.88, "optB88-vdW": 1.82, "RPBE": 1.83, "range": "0.10 eV, 5% of their mean size (0.10 eV without RPBE)"}, "reaction_energy_eV": {"rev-vdW-DF2": 0.11, "r²SCAN+rVV10": -0.04, "optB88-vdW": 0.13, "RPBE": 0.14, "range": "0.18 eV, 171% of their mean size (0.17 eV without RPBE)", "signs": "differ"}, "rates": {"about": "By transition-state theory, at kT/h over the highest in free energy of the top and the two sides, with no tunnelling, diffusion or count of equivalent paths. Where two fragments meet, a constant is per site, and is to be multiplied by both coverages. The adsorbate's atoms vibrate harmonically on a rigid slab, with imaginary modes and those under 50 cm⁻¹ raised to that, which understates the entropy of what is loosely bound.", "°C": [200, 300, 400], "forward": {"rev-vdW-DF2_zero_point_change_to_the_top_eV": -0.1, "rev-vdW-DF2_prefactor_over_the_top_at_300_°C_per_s": "7.3e+12", "log10_rate_constant_per_s": {"rev-vdW-DF2": [-5.1, -1.9, 0.4], "r²SCAN+rVV10": [-6.1, -2.7, -0.4], "optB88-vdW": [-5.5, -2.3, 0.0], "RPBE": [-5.6, -2.3, 0.0], "range": [1.0, 0.8, 0.8], "range_without_RPBE": [1.0, 0.8, 0.8]}}, "backward": {"rev-vdW-DF2_zero_point_change_to_the_top_eV": -0.01, "rev-vdW-DF2_prefactor_over_the_top_at_300_°C_per_s": "6.2e+12", "log10_rate_constant_per_s": {"rev-vdW-DF2": [-4.9, -1.8, 0.4], "r²SCAN+rVV10": [-7.5, -3.9, -1.4], "optB88-vdW": [-5.2, -2.0, 0.2], "RPBE": [-5.1, -2.0, 0.2], "range": [2.6, 2.1, 1.8], "range_without_RPBE": [2.6, 2.1, 1.8]}}}, "in_rev-vdW-DF2": {"apart": {"CHCHCHC*": "C to 2 Si; C to 1 Ni (×2); C to 1 Ni and 1 Si", "CH*": "C to 1 Ni and 2 Si", "CHCHC*": "C to 1 Ni and 2 Si; C to 1 Ni; C to 1 Ni and 1 Si"}, "along_the_path": {"before": {"eV_against_the_top_on_the_structures_mesh": -1.76, "parting_C4–C6_Å": 1.45, "bonded": "C to 1 Ni and 2 Si; C to 1 Ni (×2); C to 1 Ni and 1 Si"}, "top": {"eV_against_the_top_on_the_structures_mesh": 0.0, "parting_C4–C6_Å": 2.3, "bonded": "C to 1 Ni and 2 Si; C to 1 Ni; C to 2 Ni; C to 2 Ni and 1 Si"}, "after": {"eV_against_the_top_on_the_structures_mesh": -0.38, "parting_C4–C6_Å": 3.2, "bonded": "C to 1 Ni and 2 Si; C to 1 Ni; C to 2 Ni; C to 2 Ni and 2 Si"}}, "at_the_top": {"bonds_to_the_slab_Å": {"C1–Si(s)": [1.88, 1.89], "C1–Ni(s)": [2.31], "C2–Ni(s)": [2.03], "C4–Ni(s)": [1.98, 2.02], "C6–Si(s)": [1.9], "C6–Ni(s)": [1.93, 2.07]}, "own_bonds_Å": {"C1–C2": 1.45, "C2–H3": 1.1, "C2–C4": 1.42, "C4–H5": 1.1, "C6–H7": 1.1}, "bader_charge_e": -2.69, "bader_charges_e": {"C1": -1.47, "C2": -0.08, "H3": 0.05, "C4": -0.29, "H5": 0.05, "C6": -1.0, "H7": 0.06}, "work_function_eV": {"clean": 5.01, "with_it": 4.58}, "d_band_centre_of_the_bonded_atoms_when_clean_eV": -1.77, "largest_move_of_a_slab_atom_Å": 1.06, "wavenumbers_cm-1": "64i 285 300 320 421 427 475 553 585 717 765 777 875 885 1013 1135 1178 1304 2969 3008 3023", "structure_Å": "C1 0.00 0.00 0.75; C2 1.11 0.06 1.68; H3 1.14 0.81 2.48; C4 2.19 -0.84 1.52; H5 2.96 -0.89 2.31; C6 1.13 -2.82 1.03; H7 1.13 -3.06 2.11; Si(s) -0.29 -1.80 0.29; Si(s) -1.33 1.18 0.10; Ni(s) 2.13 0.43 -0.04; Ni(s) 2.67 -2.14 0.10; Ni(s) 1.90 -4.48 0.06"}}, "notes_on_the_results": {"doubts": ["CHCHCHC* moves an atom of the slab by 1.03 Å, so it doesn't simply lie on the face as that was cut.", "The top moves an atom of the slab by 1.06 Å, so it doesn't simply lie on the face as that was cut."]}, "run_times": ["a search for a fragment's poses with the learned potential PET-MAD (87 atoms): 529 s on 16 vCPUs (AMD EPYC).", "a search for a step's saddles with the learned potential PET-MAD (87 atoms): 1,300 s on 16 vCPUs (Intel Xeon).", "rev-vdW-DF2 search for a saddle and its ends in our DFT code, with the learned potential PET-MAD choosing the steps (87 atoms): 676 s on 16 vCPUs (AMD EPYC).", "rev-vdW-DF2 relaxation of a slab in our DFT code (80 atoms): 40 s on 16 vCPUs (Intel Xeon).", "rev-vdW-DF2 single point on a slab in our DFT code, with a search for lower electronic states, 3 runs (80 to 87 atoms): 25 to 397 s each on 16 vCPUs (AMD EPYC, Intel Xeon).", "r²SCAN+rVV10 single point on a slab in our DFT code, with a search for lower electronic states, 2 runs (80 to 87 atoms): 177 to 243 s each on 16 vCPUs (AMD EPYC, Intel Xeon).", "optB88-vdW single point on a slab in our DFT code, with a search for lower electronic states, 2 runs (80 to 87 atoms): 48 to 94 s each on 16 vCPUs (Intel Xeon).", "RPBE single point on a slab in our DFT code, with a search for lower electronic states, 2 runs (80 to 87 atoms): 28 to 47 s each on 16 vCPUs (AMD EPYC).", "searches for saddles and their ends with a learned potential, and not DFT (87 atoms): 40 s on one shared H100.", "rev-vdW-DF2 force constants of an adsorbate by finite differences in our DFT code, 2 runs (87 atoms): 460 to 511 s each on 16 vCPUs (Intel Xeon)."]}